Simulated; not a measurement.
{"formula": "MnPd8Ge2", "space_group": "Cm", "property": "relaxed structure and formation energy", "method": {"name": "r²SCAN", "program": "dft", "known_error": "On magnetic metals in our tests, it missed measured formation enthalpies by 0.08 eV per atom and volumes by 2% on average. Its competing phases and elements may have used any of our builds. Put on one zero, their energies agreed within 0.13 meV per atom in nine of ten, but about one magnetic run in fifty ended in another state."}, "notes": ["A learned potential took the relaxation's first steps, and DFT finished it. No distortion of lower symmetry was looked for, except any that an order of spins or orbitals brings, so the crystal may be unstable against one.", "The hull is built from a list of measured and predicted phases of these elements, in the same method. Most of those were relaxed by a learned potential and then loosely by DFT, which in a few left the potential's cell as it was.", "In our tests the cohesive energies of 22 transition metals missed by 0.4 eV per atom on average, and a compound carries its elements' errors in proportion.", "The states at the Fermi level are averaged over about 0.1 eV.", "A label such as Pd1 counts that element's sites, in the structure's order.", "Our list of phases has no other structure of this formula, so none was compared.", "r²SCAN can give a metal moments that are too large, or that the real one lacks, and can choose the wrong order."], "caution": "Some of these results are doubtful; see the notes after them.", "values": {"formation_energy_eV_per_atom": -0.385, "energy_above_hull_meV_per_atom": 58, "cohesive_energy_eV_per_atom": 4.37, "band_gap_eV": 0.0, "states_at_fermi_level_per_eV_per_atom": 0.41, "unenhanced_sommerfeld_coefficient_mJ_per_K2_per_mol_of_atoms": 0.96, "density_g_per_cm3": 10.4, "volume_Å3_per_atom": 15.26, "magnetic_order": "antiferromagnetic", "kind_of_order_is_decided_in_this_method": false, "net_moment_μB_per_formula_unit": 0.0, "dimensions_of_bonding": 3, "is_polar": true, "nearest_neighbours_Å": {"Pd–Ge": 2.47, "Mn–Pd": 2.57}, "neighbours": {"Mn": "10 Pd at 2.57 to 2.86 Å", "Pd1": "2 Ge at 2.47 Å, 6 Pd at 2.62 to 2.82 Å and 1 Mn at 2.68 Å", "Pd2": "2 Ge at 2.54 Å, 1 Mn at 2.57 Å and 8 Pd at 2.62 to 2.93 Å", "Pd3": "3 Ge (1 at 2.47, 1 at 2.54 and 1 at 2.78 Å), 8 Pd at 2.76 to 3.00 Å and 1 Mn at 2.86 Å [distorted anticuboctahedron]", "Pd4": "3 Ge (1 at 2.51, 1 at 2.56 and 1 at 3.00 Å), 1 Mn at 2.65 Å and 9 Pd at 2.77 to 3.02 Å", "Pd5": "1 Ge at 2.53 Å, 9 Pd at 2.71 to 3.02 Å and 2 Mn at 2.77 and 2.78 Å", "Ge": "9 Pd at 2.47 to 3.00 Å"}, "shortest_distances_of_other_pairs_Å": {"Mn–Ge": 3.98}, "lowest_mixture_of_other_formulas": [{"formula": "Pd3Ge", "space_group": "Pnma", "share_of_atoms": 0.727, "formation_energy_eV_per_atom": -0.439, "structure_is_by_analogy": true}, {"formula": "MnPd2", "space_group": "Pnma", "share_of_atoms": 0.273, "formation_energy_eV_per_atom": -0.454, "structure_is_from": "the Materials Project"}], "energy_above_that_mixture_meV_per_atom": 58}, "structure": {"cell": {"a": 6.934, "b": 12.867, "c": 4.653, "beta": 126.01}, "sites": [["Mn", "2a", 0, 0, 0], ["Pd", "2a", 0.3569, 0, 0.6948], ["Pd", "2a", 0.5838, 0, 0.4024], ["Pd", "4b", 0.246, 0.3077, 0.7658], ["Pd", "4b", 0.2593, 0.1719, 0.2526], ["Pd", "4b", 0.4674, 0.3827, 0.4727], ["Ge", "4b", 0.0284, 0.3392, 0.0457]], "relaxed_in": "r²SCAN", "before_relaxation": {"source": "a calculated one from the Alexandria database", "space_group": "Cm", "cell": {"a": 7.008, "b": 12.987, "c": 4.68, "beta": 126.23}, "sites": [["Mn", "2a", 0, 0, 0], ["Pd", "2a", 0.3558, 0, 0.6923], ["Pd", "2a", 0.585, 0, 0.4039], ["Pd", "4b", 0.2454, 0.3081, 0.7639], ["Pd", "4b", 0.2571, 0.1714, 0.2496], ["Pd", "4b", 0.4674, 0.3835, 0.4729], ["Ge", "4b", 0.0271, 0.339, 0.0434]]}}, "notes_on_the_results": {"notes": ["The formation energy is relative to antiferromagnetic δ-Mn (lower in r²SCAN than its usual form), fcc Pd (ferromagnetic in r²SCAN, unlike the real metal; the moments lower that metal by about 10 meV per Pd atom) and diamond Ge.", "The magnetic order is undecided, since the lowest states are too close to rank with confidence."]}, "run_times": {"relaxation_and_ground_state": ["The learned potential PET-OMat, first guess at the structure, which DFT may not use (11 atoms): 9 s on 4 vCPUs (AMD EPYC).", "r²SCAN single point (11 atoms, 63 k-points, spin-polarised): 68 s on 4 vCPUs (Intel Xeon).", "r²SCAN single point, 12 runs (spin-polarised): from 28 s (11 atoms, 280 k-points, light settings) to 2.1 min (22 atoms, 168 k-points, light settings) on 16 vCPUs, summing to 12 min.", "r²SCAN relaxation (11 atoms, 216 k-points, spin-polarised, 6 steps): 48 s on 16 vCPUs (Intel Xeon).", "r²SCAN single point with band energies (22 atoms, 264 k-points, bands at 235 k-points, spin-polarised): 2.5 min on 16 vCPUs (AMD EPYC).", "Together these used 4.1 vCPU-hours."]}}